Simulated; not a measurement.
{"formula": "Sr2NbN3", "space_group": "C2/c", "property": "lattice thermal conductivity", "of": {"temperature_K": 600}, "method": {"name": "the phonons' Boltzmann equation with three-phonon, four-phonon and isotope scattering, and wave-like tunnelling between branches, on forces from r²SCAN", "program": "The DFT code, phono3py 4.13 and FourPhonon 1.3, with our own scripts for the force constants", "known_error": "In our test of r²SCAN near 300 K on 7 crystals with such strongly damped phonons, it was typically a factor of 1.4 from the measured value, and mostly too low."}, "notes": ["The crystal is taken as perfectly ordered, and any mixing of its elements on one kind of site, as in a solid solution, would usually lower the conductivity, and greatly if their masses differ widely.", "The conductivity is a mean over directions, for the perfect lattice as it is at 0 K, whether or not that survives to this temperature.", "The force constants were fitted to the forces in 70 randomly displaced supercells, with Born charges found by perturbation theory with r²SCAN.", "The strongest bonds set the cubic forces' share, which says little of a loosely held atom.", "The carriers' medians are weighted by the heat that each mode carries, and that of the free path needn't be the product of the other two. These medians follow whichever modes still carry the heat, so more scattering can raise them.", "Branches are counted from the lowest at each wavevector.", "The phonons' mesh has 270 wavevectors, and a listed mode's share of the heat is that of all its equivalent wavevectors together. The modes nearest Γ also stand for the longer waves that the mesh misses, so their shares, and those of the lowest frequencies, depend on the mesh.", "Tunnelling between branches is in the conductivity, and is left out of the shares of the heat and of the medians.", "The grains' walls are taken to scatter every phonon. The values by axis within one grain have the bulk crystal's tunnelling.", "An element's sites are numbered in the order in which the structure lists them.", "Wavevectors q are in the reciprocal axes of the conventional cell.", "The remaining notes are on the crystal's structure and ground state.", "The gap in r²SCAN is typically 20 to 30% too narrow, by our tests."], "caution": "Some of these results are doubtful; see the notes after them.", "structure": {"cell": {"a": 6.022, "b": 11.237, "c": 12.567, "beta": 92.53}, "sites": [["Sr", "8f", 0.2301, 0.1157, 0.4227], ["Sr", "8f", 0.2414, 0.2017, 0.8578], ["Nb", "8f", 0.2333, 0.4987, 0.3368], ["N", "4e", 0, 0.5874, 0.25], ["N", "4e", 0, 0.998, 0.25], ["N", "8f", 0.1669, 0.338, 0.3749], ["N", "8f", 0.2097, 0.0929, 0.0406]], "relaxed_in": "r²SCAN", "starting_structure": "a calculated one from the Materials Project"}, "values": {"conductivity_W_per_m_K": 1.4, "conductivity_by_axis_W_per_m_K": {"a": 1.6, "b": 1.3, "c": 1.3}, "isotopically_pure_conductivity_W_per_m_K": 1.4, "conductivity_in_100_nm_grains_W_per_m_K": 1.3, "conductivity_by_axis_within_one_100_nm_grain_W_per_m_K": {"a": 1.4, "b": 1.1, "c": 1.2}, "frequency_below_which_heat_is_carried_in_100_nm_grains_cm-1": {"50%": 58, "90%": 313}, "percent_of_heat_by_the_lowest_three_branches_in_100_nm_grains": 52, "lattice_thermal_diffusivity_mm2_per_s": 0.64, "isochoric_heat_capacity_MJ_per_m3_K": 2.19, "heat_carriers": {"median_free_path_nm": 7.3, "median_speed_km_per_s": 2.5, "median_lifetime_ps": 3.0, "percent_of_heat_capacity_that_carries_half_the_heat": 0.77}, "frequency_below_which_heat_is_carried_cm-1": {"50%": 51, "90%": 293}, "percent_of_heat_by_frequency_cm-1": {"0 to 50": 49, "50 to 100": 26, "100 to 150": 8, "150 to 200": 2, "200 to 250": 2, "250 to 300": 2, "300 to 350": 3, "350 to 400": 2, "over 400": 5}, "percent_of_heat_by_branch": {"1": 18, "2": 26, "3": 14, "4": 6, "5": 6, "6": 2, "7 to 72": 28}, "modes_that_carry_the_most_heat": [{"branch": 3, "at": "q = (0, 1/5, 0)", "equivalent_wavevectors": 2, "frequency_cm-1": 33, "speed_km_per_s": 5.5, "lifetime_ps": 11, "percent_of_heat": 3.9}, {"branch": 2, "at": "q = (1/9, 0, 0)", "equivalent_wavevectors": 2, "frequency_cm-1": 18, "speed_km_per_s": 3.2, "lifetime_ps": 29, "percent_of_heat": 3.6}, {"branch": 3, "at": "q = (1/9, 0, 0)", "equivalent_wavevectors": 2, "frequency_cm-1": 31, "speed_km_per_s": 4.7, "lifetime_ps": 12, "percent_of_heat": 3.3}, {"branch": 1, "at": "q = (1/9, 1/5, 0)", "equivalent_wavevectors": 4, "frequency_cm-1": 24, "speed_km_per_s": 3.1, "lifetime_ps": 13, "percent_of_heat": 2.8}, {"branch": 2, "at": "q = (1/9, 1/5, 0)", "equivalent_wavevectors": 4, "frequency_cm-1": 27, "speed_km_per_s": 3.0, "lifetime_ps": 12, "percent_of_heat": 2.5}, {"branch": 1, "at": "q = (0, 0, 1/3)", "equivalent_wavevectors": 2, "frequency_cm-1": 25, "speed_km_per_s": 2.8, "lifetime_ps": 11, "percent_of_heat": 1.9}, {"branch": 2, "at": "q = (0, 1/5, 0)", "equivalent_wavevectors": 2, "frequency_cm-1": 18, "speed_km_per_s": 2.9, "lifetime_ps": 18, "percent_of_heat": 1.8}, {"branch": 2, "at": "q = (0, 0, 1/3)", "equivalent_wavevectors": 2, "frequency_cm-1": 25, "speed_km_per_s": 2.9, "lifetime_ps": 10, "percent_of_heat": 1.8}], "heat_capacity_weighted_anharmonic_linewidth_percent_of_frequency": 5.8, "cubic_forces_at_classical_thermal_displacements_percent_of_harmonic": 20, "four_phonon_percent_of_heat_carrying_phonons_scattering": 14, "tunnelling_percent_of_conductivity": 38}, "ground_state": {"method": "r²SCAN", "program": "dft", "energy_above_hull_meV_per_atom": 0, "magnetic_order": "none"}, "notes_on_the_results": {"notes": ["The conductivity would be 11% higher without four-phonon scattering, and unchanged in the relaxation-time approximation.", "Our own correction for the longest sound waves, which phono3py's mesh samples poorly, gives 9% of the conductivity.", "Tunnelling isn't calculated again for the mean values without four-phonon scattering, with one isotope of each element and in grains, but is held at 0.53 W/(m K).", "By the fitted force constants, the lowest optical mode at Γ is 51 cm⁻¹, moving the atoms mostly along a, with 51% of its kinetic energy on Sr (36% on Sr1 and 15% on Sr2), 34% on Nb and 15% on N; and the lowest mode of the waves that double the cell, at q = (0, 0, 1/2), is 35 cm⁻¹, moving the atoms mostly along a, with 56% of its kinetic energy on Sr (31% on Sr1 and 25% on Sr2), 31% on Nb and 13% on N. Under 40 cm⁻¹ the fit can be off by tens of cm⁻¹, and can hide a weak instability.", "At 600 K its phonons are strongly damped. Heat then also shifts their frequencies, which is left out, and can change the value by a third or more.", "A separate calculation of its harmonic spectrum, by frozen waves, found no imaginary mode at its own wavevectors.", "The remaining notes are on the crystal's structure and ground state.", "Learned potentials relaxed some other structures of this formula and put them higher, and DFT didn't calculate them, so one may still be lower."]}, "run_times": {"this_property": ["Drawing of randomly displaced supercells: 3 s on 4 vCPUs (AMD EPYC).", "r²SCAN single point, 66 runs: from 11 s (96 atoms, 2 k-points) to 40 s (120 atoms, 6 k-points) on 16 vCPUs, summing to 19 min.", "r²SCAN single point, 8 runs (72 atoms, 2 k-points): 18 to 28 s each on 4 vCPUs (AMD EPYC), summing to 3.2 min.", "r²SCAN DFPT permittivity and Born charges with their ground state (24 atoms, 40 k-points, further k-points of its own for the field's response): 37 s on 16 vCPUs (AMD EPYC).", "phono3py and FourPhonon, phonon Boltzmann transport with three-phonon scattering and randomly sampled four-phonon processes, after a fit of force constants to given forces (24 atoms, 270 three-phonon q-points): 7.8 min on 16 vCPUs (AMD EPYC).", "Together these used 7.4 vCPU-hours."]}}